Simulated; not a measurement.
{"formula": "Nb5O12F", "space_group": "Pmma", "property": "spin–orbit splittings at the band edges", "method": {"name": "r²SCAN with spin–orbit coupling", "program": "dft", "known_error": "In our tests on 11 semiconductors with no atom heavier than tellurium, r²SCAN's split-off energies were typically 5% under the measured ones (in Carrier and Wei, arXiv:cond-mat/0403409), while its gaps are usually too narrow, and its spin splittings have had only one test against measurement (Sakano et al., arXiv:1205.3005)."}, "notes": ["The bands, and so the gap, were made self-consistent with spin–orbit coupling, with no atom moved.", "The crystal has an inversion, which with time reversal keeps every level twofold, so no band's spins are split.", "Coordinates of k are in the reciprocal axes of the conventional cell.", "The remaining notes are on the crystal's structure and ground state.", "The gap in r²SCAN is typically 20 to 30% too narrow, by our tests."], "structure": {"cell": {"a": 17.784, "b": 3.804, "c": 6.438}, "sites": [["Nb", "2e", 0.25, 0, 0.242], ["Nb", "4i", 0.0642, 0, 0.3102], ["Nb", "4i", 0.1433, 0, 0.7847], ["O", "2e", 0.25, 0, 0.8111], ["O", "2f", 0.25, 0.5, 0.1934], ["O", "4i", 0.0483, 0, 0.6191], ["O", "4i", 0.1459, 0, 0.0933], ["O", "4i", 0.1714, 0, 0.4632], ["O", "4j", 0.0583, 0.5, 0.2809], ["O", "4j", 0.1293, 0.5, 0.8003], ["F", "2a", 0, 0, 0]], "relaxed_in": "r²SCAN", "starting_structure": "a calculated one from the Materials Project"}, "values": {"r²SCAN_gap_without_the_coupling_eV": 2.15, "r²SCAN_gap_with_the_coupling_eV": 2.16, "valence_top_at": "zone-boundary point k = (0, 0.5, 0)", "conduction_bottom_at": "near k = (0, 0, 0.38)", "valence_spin_splitting_meV": 0, "valence_spin_splitting_coefficient_α_eV_Å": 0, "conduction_spin_splitting_meV": 0, "conduction_spin_splitting_coefficient_α_eV_Å": 0}, "ground_state": {"method": "r²SCAN", "program": "dft", "energy_above_hull_meV_per_atom": 24, "magnetic_order": "none"}, "notes_on_the_results": {"notes": ["Without the coupling, neither edge is a threefold level that lies clear of the other bands, so no split-off energy is given."]}, "run_times": {"this_property": ["r²SCAN+SOC single point with band energies (36 atoms, 24 k-points, with a search for the band edges over many further k-points): 31 s on 16 vCPUs (AMD EPYC)."]}}